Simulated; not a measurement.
{"formula": "Mg3Al2Si3O12", "space_group": "Ia-3d", "property": "the elastic constants, and the bulk, shear and Young's moduli, in HSE06", "method": {"name": "small strains in HSE06, starting from the crystal as relaxed in HSE06", "program": "dft", "run_in": "HSE06", "as_run": ["The DFT code strained the relaxed crystal in HSE06. Its stresses are corrected for a coarse k-mesh by runs of r²SCAN."], "in_general": "The crystal is relaxed in HSE06, with D3 dispersion if its ground state is in HSE06+D3 or has layers, chains or molecules, and strained slightly along each independent direction, in its magnetic order. Each cell's atoms are relaxed on a coarse k-mesh, and r²SCAN's change of stress on a fine one corrects for that, except in magnetic, correlated or nearly gapless insulators. The moduli are Hill's means at 0 K. The DFT code relaxes the crystal and each strained cell's atoms, and gives the stresses. Our own scripts combine them and fit the constants."}, "notes": ["The DFT code strained the relaxed crystal in HSE06. Its stresses are corrected for a coarse k-mesh by runs of r²SCAN."], "values": {"bulk_modulus_in_HSE06_in_GPa": 172, "shear_modulus_in_HSE06_in_GPa": 90, "Young's_modulus_in_HSE06_in_GPa": 230}, "structure": {"cell": {"a": 11.446}, "sites": [["Mg", "24c", 0.125, 0, 0.25], ["Al", "16a", 0, 0, 0], ["Si", "24d", 0.375, 0, 0.25], ["O", "96h", 0.0328, 0.5503, 0.3466]], "relaxed_in": "HSE06", "starting_structure": "a measured one from the Crystallography Open Database"}, "notes_on_the_results": {"notes": ["Elastic constants in GPa (atoms relaxed under strains of about 1%): C₁₁ = 295, C₁₂ = 111, C₄₄ = 88.8.", "A polycrystal, by Hill's mean: bulk modulus 172 GPa, shear modulus 90.1 GPa, Young's modulus 230 GPa, Poisson's ratio 0.28.", "Held at the hybrid's lattice and not its own, and with its atoms relaxed, r²SCAN gives a bulk modulus of 176 GPa and a shear modulus of 94.0 GPa."]}, "run_times": {"this_calculation": ["r²SCAN relaxation in a fixed cell for the elastic constants, 3 runs (80 atoms, 3×3×3 k-mesh): from 18 s (4 steps) to 36 s (5 steps) on 16 vCPUs (AMD EPYC), summing to 86 s.", "HSE06 relaxation in a fixed cell for the elastic constants, 2 runs (80 atoms, 2 k-points, 4 steps): 19 to 44 s each on 16 vCPUs.", "r²SCAN single point for the elastic constants, 2 runs (80 atoms, 2 k-points): 9 s each on 4 vCPUs (AMD EPYC).", "r²SCAN single point for the elastic constants, 2 runs (80 atoms, 3×3×3 k-mesh): 10 to 11 s each on 16 vCPUs (AMD EPYC).", "Together these used 47 vCPU-minutes."]}}